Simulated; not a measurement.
{"formula": "LaNiIn2", "space_group": "Cmcm", "property": "orbital make-up of the electronic states", "method": {"name": "r²SCAN, with Löwdin's projections of the states", "program": "our DFT code", "known_error": "In our tests on 61 crystals, our DFT code and VASP agreed within 0.05 eV on a centre and 1 point on a share nine times in ten, but another choice of orbitals often changes a share by 10 to 60% of itself, and typically moves a centre by 0.1 eV, or by 0.3 for an early metal's d and 0.7 for a metal's p."}, "notes": ["Our DFT code projects the states on free atoms' orbitals, made orthogonal by Löwdin's method, and our own script averages over energy, so counts and shares are approximate.", "A shell's centre is the mean energy of the middle 80% of its filled states, over all its element's atoms, and its marks are the means around their 10% and 90% points. Its count includes its share of the bonds, so a formally empty shell has one too.", "Energies are from the Fermi level, and states are counted down to −12 eV, or −17 for La 5d, In 5s and In 5p. A shell may have gaps between its marks, so its centre is a mean and needn't be a level. Weight in a distant band can pull a mark far out, and the centre too.", "Densities of states are of both spins, and are converged to about 5%, except beside narrow peaks and in dips. Those at the Fermi level are averaged over about 0.1 eV, so beside a steep edge they take in its tail.", "The rest of the states lies in shells that aren't named, such as most elements' outer s, or in no orbital, as between the atoms. Most metals' empty p shells aren't projected on, so their neighbours' counts and shares take in part of that weight.", "The d shell of La is wide enough to take in part of the neighbours' states, so its weight in the filled states and at the Fermi level can be too high.", "The f shell of La is empty in the free atom, so its count is mixed in from other states, and its weight in the filled states and at the Fermi level depends much on the projection.", "These states are calculated without spin–orbit coupling, which would split In 5p."], "caution": "The crystal's structure or ground state is in some doubt; see the notes after the results.", "structure": {"cell": {"a": 4.393, "b": 11.062, "c": 7.474}, "sites": [["La", "4c", 0, 0.0605, 0.25], ["Ni", "4c", 0, 0.7834, 0.25], ["In", "8f", 0, 0.3457, 0.0525]], "relaxed_in": "r²SCAN", "starting_structure": "a calculated one from the Open Quantum Materials Database"}, "values": {"filled_shells": {"La 5d": {"electrons_per_atom": 2.2, "centre_eV": -2.13, "lower_mark_eV": -5.9, "upper_mark_eV": -0.2}, "La 4f": {"electrons_per_atom": 0.2, "centre_eV": -1.43, "lower_mark_eV": -3.6, "upper_mark_eV": -0.3}, "Ni 3d": {"electrons_per_atom": 8.9, "centre_eV": -1.65, "lower_mark_eV": -2.4, "upper_mark_eV": -1.0}, "In 5s": {"electrons_per_atom": 1.1, "centre_eV": -5.75, "lower_mark_eV": -7.9, "upper_mark_eV": -2.3}, "In 5p": {"electrons_per_atom": 2.1, "centre_eV": -2.53, "lower_mark_eV": -6.2, "upper_mark_eV": -0.4}}, "states_at_the_fermi_level_per_eV_per_atom": 0.62, "mean_states_per_eV_per_atom_in_ranges_from_the_fermi_level": {"−1.5 to 0 eV": 0.98, "−0.3 to 0 eV": 0.75, "0 to 0.3 eV": 0.5, "0 to 1.5 eV": 0.59}, "shares_at_the_fermi_level_percent": {"La 5d": 38, "In 5p": 34, "Ni 3d": 15, "In 5s": 4, "La 4f": 3, "the rest": 7}, "states_at_the_fermi_level_per_eV_per_atom_of_its_element": {"La 5d": 0.95, "La 4f": 0.064, "Ni 3d": 0.37, "In 5s": 0.047, "In 5p": 0.42}}, "ground_state": {"method": "r²SCAN", "program": "our DFT code", "energy_above_hull_meV_per_atom": 16, "magnetic_order": "none"}, "notes_on_the_results": {"notes": ["Within 1.5 eV of the Fermi level the density of states, per eV and atom and averaged over about 0.1 eV, is highest (2.71) at the lower end of that range. Within 1.5 eV of the Fermi level it is lowest (0.38) at +0.60 eV.", "The remaining notes are on the crystal's structure and ground state.", "Another structure of this formula, one built by analogy with a form of CeNiIn₂, in space group Cmcm too but with its atoms arranged differently, lies 7 meV per atom below the crystal."]}, "run_times": {"this_property": ["Our DFT code, r²SCAN single point with density of states (8 atoms, 405 k-points, 2,304-point k-mesh for the density of states): 29 s on 16 vCPUs (AMD EPYC)."]}}